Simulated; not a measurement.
{"material": "amorphous SiO₂/largely crystalline HfO₂ with an oxide layer of 75% Sc and 25% Y", "family": "dipole layers between amorphous silica and largely crystalline hafnia", "design": {"dopant": "Y", "codopant": "Sc", "share": 75}, "added_cations_1e14_per_cm2": {"Sc": 5.44, "Y": 1.81}, "method": "Learned potentials made this structure. NEP89 quenched the two films, and PET-MAD relaxed them, and then, with every mass set to 25 u, melted the middle of the stack at 5000 K, held it at 3200 K for 4.5 ps, cooled it to 1400 K in 9 ps and then to 100 K, and relaxed it. r²SCAN at 500 eV (PAW, Γ point, dipole correction) then relaxed it for up to 12 steps, towards 0.12 eV/Å. Atoms tagged 0 stayed where the potentials put them, and those tagged 2 moved as one body. The undoped stacks' and crystalline oxides' values were calculated beforehand in the DFT code, with the same PAW files. A threshold shift is the vacuum step of a blank, which is the same stack with a layer of HfO₂, less this stack's.", "check_against_measurements": "This method missed its check: for six elements, differences between mean shifts were 0.32 V off, where 0.25 was allowed and predicting no change gives 0.44. That supports a large change's direction, and not its size. The other quantities are unchecked. Measured with Sc alone, in other stacks: −0.05 V for a whole film of its oxide, with fixed charge taken out (Adachi et al., ECS Transactions 11(4), 157, 2007). Measured with Y alone, in other stacks: −0.14 V for 0.1 nm of its oxide, and −0.22 V for 0.7 nm (Zheng et al., IEEE Transactions on Electron Devices, 2022).", "limits": "There is no silicon channel, gate metal or fixed charge, and the layer was put at the interface by hand. The potentials have no explicit long-range electrostatics. PET-MAD's energies favour large dipoles more than r²SCAN's do, so it probably exaggerates differences between layers. The slab's free faces can set its gap. The melt's height is fixed by an assumed volume for each oxide, which the added thickness mostly repeats.", "note": "This is one small glass. Its step scatters from glass to glass by 0.6 to 1.2 V, depending on the layer, so only the mean of many is a prediction. A state's shares are as the DFT code divides it among the atoms, and another division would give other shares.", "zero_of_the_shifts": "The blank only adds HfO₂ to HfO₂, which should shift nothing, yet its vacuum step lies 0.26 ± 0.05 V from that of the stack with no layer, for an unknown cause. So the zero of these shifts is unsure by about that much, and those from the blank were mostly more negative than the measured ones. This layer's mean shift is negative from the blank and positive from the stack with no layer, so the calculation doesn't show which way it moves a threshold.", "threshold_shift_of_all_cells_V": {"mean": -0.136, "standard_error": 0.066, "cells": 128, "mean_from_the_stack_with_no_layer": 0.129}, "r2SCAN": {"vacuum_step_hafnia_less_silica_eV": -1.467, "slab_gap_eV": 4.146, "highest_filled_state_shares": {"Si": 0.02, "O": 0.95, "Hf": 0.01, "Sc": 0.02, "Y": 0.0}, "lowest_empty_state_shares": {"Si": 0.01, "O": 0.38, "Hf": 0.41, "Sc": 0.19, "Y": 0.01}, "threshold_shift_V": -0.399, "largest_force_left_eV_per_angstrom": 0.072, "dopants": {"Sc": {"effective_coordination_number": 5.04, "oxygen_bond_angstrom": 2.079, "share_of_its_oxygens_on_Si": 0.45, "share_of_its_oxygens_on_Hf": 0.72}, "Y": {"effective_coordination_number": 5.84, "oxygen_bond_angstrom": 2.292, "share_of_its_oxygens_on_Si": 0.46, "share_of_its_oxygens_on_Hf": 0.54}}, "Si_O_Si_bridges": 40, "oxygens_on_one_Si": 16, "O_O_bonds": 0}, "structure_from_the_learned_potentials": {"cell_angstrom": [10.5, 10.5, 29.0], "elements": "Si O O O O Si O Si O O O O O O O O Si O O O O Si Si O Si Si Si Si O O O O O O O O O Si O O O Si Si O O O Si O Si Si Si Si O O Si O O O O O O O Si Si O O Si Si O Si O O O O O O O Hf O O O O O O Hf Hf Hf Hf Hf Hf Hf O O Hf Hf Hf Hf Hf Hf Hf Hf Hf Hf O O O O O Hf O O O Hf O O Hf O O O O O O O O O O O O O Hf O O Hf O O O O O Hf O O O O O O O O O O O Sc Sc O Y Sc O O O Sc O Sc O Sc Y", "tags": "00000110011001011111111110001000100000011011111001110100100101001111111022111212111212111222212111111221221221112122111222122212221122221112211211111111111111111111", "positions_angstrom": [[9.438, 1.567, 7.425], [3.667, 6.087, 7.584], [10.252, 8.343, 5.804], [7.912, 2.169, 7.578], [0.241, 3.894, 8.706], [0.643, 9.933, 10.944], [3.829, 9.873, 11.962], [0.986, 3.529, 7.333], [6.335, 0.138, 7.339], [6.621, 5.75, 11.856], [8.779, 7.468, 15.997], [3.45, 8.221, 9.108], [4.907, 9.695, 5.448], [9.633, 3.604, 10.734], [9.073, 8.654, 8.304], [3.475, 5.142, 11.614], [2.582, 6.808, 14.301], [6.574, 5.021, 14.305], [0.907, 5.686, 10.651], [2.984, 8.407, 14.118], [1.297, 9.609, 12.404], [6.342, 7.006, 10.815], [5.407, 9.572, 12.288], [3.794, 5.763, 14.477], [10.261, 4.951, 9.799], [6.342, 1.71, 7.695], [2.511, 9.424, 8.518], [1.383, 8.343, 6.008], [7.434, 7.531, 13.648], [2.467, 2.821, 7.455], [5.47, 8.047, 7.388], [5.261, 2.635, 6.878], [5.902, 2.712, 11.786], [9.355, 0.16, 6.644], [1.267, 4.969, 6.659], [10.402, 2.577, 6.569], [9.43, 6.233, 9.044], [3.481, 10.419, 5.859], [10.253, 1.352, 8.819], [1.761, 10.112, 9.769], [5.483, 6.537, 9.521], [2.72, 5.62, 6.338], [2.789, 1.702, 15.073], [8.09, 1.626, 10.509], [5.885, 1.792, 9.26], [5.552, 8.102, 11.647], [1.912, 5.213, 11.897], [7.583, 8.795, 6.059], [6.082, 9.27, 6.524], [6.474, 1.618, 10.783], [2.732, 9.686, 13.097], [9.167, 7.777, 9.628], [2.229, 6.995, 5.574], [10.467, 0.911, 11.241], [9.071, 9.065, 6.715], [2.196, 9.582, 5.289], [9.037, 2.444, 14.31], [1.453, 8.596, 7.614], [3.56, 4.339, 5.671], [7.767, 7.646, 10.403], [3.37, 10.364, 7.5], [10.184, 8.656, 10.578], [4.518, 7.212, 8.397], [3.714, 2.834, 6.358], [5.595, 9.549, 13.906], [1.637, 6.411, 13.047], [8.042, 1.512, 15.228], [7.458, 5.967, 13.299], [1.79, 6.763, 15.752], [9.632, 1.927, 10.275], [1.327, 3.786, 12.34], [3.457, 1.497, 5.428], [0.222, 9.798, 21.684], [3.726, 2.025, 21.892], [9.069, 4.499, 16.418], [5.5, 7.919, 16.033], [7.986, 10.47, 14.823], [7.225, 0.552, 23.273], [5.438, 3.54, 20.13], [7.221, 9.798, 21.686], [3.576, 8.718, 17.809], [6.676, 5.823, 17.573], [3.743, 6.079, 17.656], [5.473, 6.959, 23.704], [7.045, 4.789, 19.518], [3.724, 0.551, 23.272], [8.644, 2.061, 18.588], [7.36, 9.707, 19.588], [1.92, 7.211, 18.028], [1.973, 8.39, 22.169], [8.974, 3.143, 22.188], [8.972, 4.517, 23.658], [1.975, 1.702, 23.708], [7.243, 8.661, 15.233], [5.474, 8.389, 22.168], [0.256, 9.715, 19.587], [2.387, 2.215, 18.268], [5.515, 1.756, 17.471], [10.489, 2.97, 16.067], [3.859, 4.783, 19.538], [3.578, 9.859, 19.529], [7.223, 5.809, 23.283], [3.723, 5.809, 23.283], [5.422, 8.872, 19.862], [8.973, 6.958, 23.704], [5.472, 9.763, 23.636], [1.751, 0.464, 19.1], [1.971, 4.517, 23.657], [5.474, 3.141, 22.189], [2.057, 5.922, 19.546], [7.044, 3.308, 18.003], [0.121, 2.624, 18.222], [0.223, 5.808, 23.282], [3.398, 1.209, 16.529], [3.721, 4.549, 21.703], [0.224, 0.552, 23.272], [9.154, 0.438, 19.588], [8.751, 5.863, 19.406], [3.118, 0.353, 14.183], [0.222, 4.55, 21.702], [5.473, 4.517, 23.657], [7.224, 4.551, 21.702], [1.999, 8.55, 20.017], [0.224, 2.027, 21.893], [8.976, 9.762, 23.637], [1.972, 6.958, 23.702], [6.676, 2.364, 15.633], [3.724, 7.273, 21.887], [0.222, 7.272, 21.885], [8.974, 8.388, 22.169], [5.414, 6.118, 19.736], [8.788, 3.379, 20.07], [1.975, 3.141, 22.189], [8.974, 1.701, 23.71], [7.223, 7.272, 21.886], [7.225, 2.027, 21.894], [8.95, 1.568, 16.622], [4.177, 1.145, 18.95], [5.44, 7.386, 18.015], [5.476, 1.702, 23.711], [1.974, 9.764, 23.637], [2.244, 3.324, 19.926], [9.012, 8.499, 20.028], [3.719, 9.797, 21.684], [7.265, 8.484, 18.014], [1.797, 3.677, 16.901], [5.76, 0.009, 16.561], [0.466, 4.395, 14.736], [6.859, 0.937, 18.772], [6.258, 0.124, 11.419], [9.034, 7.336, 18.081], [3.32, 4.647, 16.147], [0.296, 8.584, 17.98], [0.167, 4.676, 19.41], [10.212, 6.042, 15.565], [8.989, 5.464, 13.277], [0.234, 6.099, 17.628], [1.195, 1.672, 15.149], [10.019, 3.759, 13.072], [4.164, 3.492, 17.768], [4.353, 9.589, 15.686], [3.606, 3.046, 14.662], [7.172, 4.427, 16.194], [4.843, 4.18, 12.933]]}, "structure_after_r2SCAN": {"cell_angstrom": [10.5, 10.5, 29.0], "elements": "Si O O O O Si O Si O O O O O O O O Si O O O O Si Si O Si Si Si Si O O O O O O O O O Si O O O Si Si O O O Si O Si Si Si Si O O Si O O O O O O O Si Si O O Si Si O Si O O O O O O O Hf O O O O O O Hf Hf Hf Hf Hf Hf Hf O O Hf Hf Hf Hf Hf Hf Hf Hf Hf Hf O O O O O Hf O O O Hf O O Hf O O O O O O O O O O O O O Hf O O Hf O O O O O Hf O O O O O O O O O O O Sc Sc O Y Sc O O O Sc O Sc O Sc Y", "tags": "00000110011001011111111110001000100000011011111001110100100101001111111022111212111212111222212111111221221221112122111222122212221122221112211211111111111111111111", "positions_angstrom": [[9.438, 1.567, 7.425], [3.667, 6.087, 7.584], [10.252, 8.343, 5.804], [7.912, 2.169, 7.578], [0.241, 3.894, 8.706], [0.628, 9.936, 10.916], [3.853, 9.86, 11.82], [0.986, 3.529, 7.333], [6.335, 0.138, 7.339], [6.702, 5.692, 11.738], [8.802, 7.422, 15.811], [3.45, 8.221, 9.108], [4.907, 9.695, 5.448], [9.631, 3.612, 10.717], [9.073, 8.654, 8.304], [3.548, 5.161, 11.475], [2.628, 6.786, 14.159], [6.614, 4.977, 14.164], [0.943, 5.688, 10.572], [3.055, 8.367, 13.961], [1.307, 9.59, 12.354], [6.357, 6.97, 10.754], [5.42, 9.518, 12.174], [3.825, 5.732, 14.349], [10.26, 4.959, 9.777], [6.342, 1.71, 7.695], [2.511, 9.424, 8.518], [1.383, 8.343, 6.008], [7.438, 7.503, 13.514], [2.467, 2.821, 7.455], [5.47, 8.047, 7.388], [5.261, 2.635, 6.878], [5.913, 2.614, 11.785], [9.355, 0.16, 6.644], [1.267, 4.969, 6.659], [10.402, 2.577, 6.569], [9.43, 6.233, 9.044], [3.481, 10.419, 5.859], [10.253, 1.352, 8.819], [1.745, 10.13, 9.746], [5.507, 6.5, 9.464], [2.72, 5.62, 6.338], [2.819, 1.665, 14.901], [8.095, 1.619, 10.477], [5.876, 1.794, 9.248], [5.505, 8.019, 11.587], [1.987, 5.199, 11.771], [7.583, 8.795, 6.059], [6.082, 9.27, 6.524], [6.486, 1.56, 10.744], [2.772, 9.652, 12.963], [9.164, 7.777, 9.62], [2.229, 6.995, 5.574], [10.461, 0.913, 11.234], [9.071, 9.065, 6.715], [2.196, 9.582, 5.289], [9.06, 2.437, 14.134], [1.453, 8.596, 7.614], [3.56, 4.339, 5.671], [7.758, 7.674, 10.375], [3.37, 10.364, 7.5], [10.179, 8.651, 10.569], [4.518, 7.212, 8.397], [3.714, 2.834, 6.358], [5.615, 9.527, 13.782], [1.678, 6.386, 12.918], [8.067, 1.472, 15.021], [7.51, 5.938, 13.19], [1.802, 6.767, 15.582], [9.631, 1.926, 10.261], [1.426, 3.761, 12.206], [3.457, 1.497, 5.428], [0.236, 9.716, 21.461], [3.74, 1.942, 21.669], [9.113, 4.457, 16.252], [5.506, 7.86, 15.848], [8.035, 10.431, 14.616], [7.239, 0.47, 23.05], [5.457, 3.448, 19.906], [7.235, 9.716, 21.463], [3.585, 8.671, 17.586], [6.714, 5.758, 17.384], [3.763, 6.021, 17.464], [5.487, 6.877, 23.481], [7.07, 4.714, 19.315], [3.738, 0.469, 23.049], [8.658, 1.974, 18.392], [7.373, 9.627, 19.366], [1.93, 7.157, 17.834], [1.987, 8.308, 21.946], [8.988, 3.061, 21.965], [8.986, 4.435, 23.435], [1.988, 1.62, 23.485], [7.257, 8.645, 15.098], [5.487, 8.307, 21.945], [0.268, 9.638, 19.365], [2.396, 2.128, 18.09], [5.539, 1.701, 17.298], [10.515, 2.931, 15.913], [3.878, 4.712, 19.33], [3.592, 9.781, 19.313], [7.236, 5.727, 23.06], [3.736, 5.727, 23.06], [5.435, 8.782, 19.635], [8.986, 6.876, 23.481], [5.486, 9.681, 23.412], [1.769, 0.376, 18.904], [1.985, 4.435, 23.434], [5.488, 3.059, 21.966], [2.081, 5.842, 19.335], [7.071, 3.235, 17.801], [0.148, 2.491, 18.041], [0.237, 5.726, 23.059], [3.408, 1.164, 16.358], [3.735, 4.467, 21.48], [0.238, 0.47, 23.049], [9.161, 0.34, 19.359], [8.777, 5.781, 19.206], [3.157, 0.315, 14.04], [0.236, 4.468, 21.479], [5.487, 4.435, 23.434], [7.238, 4.469, 21.479], [2.01, 8.461, 19.79], [0.237, 1.945, 21.67], [8.99, 9.68, 23.414], [1.986, 6.876, 23.479], [6.695, 2.303, 15.434], [3.737, 7.19, 21.664], [0.236, 7.19, 21.662], [8.987, 8.306, 21.946], [5.436, 6.032, 19.535], [8.814, 3.301, 19.856], [1.989, 3.059, 21.966], [8.988, 1.619, 23.487], [7.237, 7.19, 21.663], [7.239, 1.945, 21.671], [8.965, 1.52, 16.423], [4.184, 1.068, 18.757], [5.459, 7.308, 17.802], [5.49, 1.619, 23.488], [1.988, 9.682, 23.414], [2.257, 3.246, 19.732], [9.021, 8.411, 19.806], [3.732, 9.715, 21.461], [7.285, 8.443, 17.768], [1.789, 3.66, 16.794], [5.793, -0.049, 16.389], [0.554, 4.364, 14.602], [6.872, 0.869, 18.59], [6.296, 0.033, 11.29], [9.052, 7.262, 17.883], [3.318, 4.582, 15.987], [0.305, 8.529, 17.756], [0.203, 4.59, 19.175], [10.232, 6.02, 15.355], [9.054, 5.46, 13.214], [0.252, 6.051, 17.435], [1.226, 1.666, 14.962], [10.104, 3.742, 12.948], [4.183, 3.437, 17.566], [4.351, 9.546, 15.548], [3.635, 3.012, 14.516], [7.216, 4.351, 16.019], [4.872, 4.152, 12.815]]}, "run_times": ["melt and quench of 2 cells with the learned potential PET-MAD, 64 runs (164 atoms): 3,015 to 5,520 s each on 4 vCPUs (AMD EPYC, Intel Xeon).", "r²SCAN relaxation, 128 runs (164 atoms): 101 to 997 s each on 16 vCPUs (AMD EPYC, Intel Xeon).", "HSE06 single point, 4 runs (164 atoms): 421 to 898 s each on 16 vCPUs (AMD EPYC, Intel Xeon)."]}